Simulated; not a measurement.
{"formula": "ZnAl2Se2S2", "space_group": "C2", "property": "surface energy and band edges", "of": {"face": "(1 1 0)", "terminations": ["Se, with Zn at 0.63 Å beneath it as cut", "S, with Al at 0.55 Å and Se at 1.03 Å beneath it as cut"]}, "method": {"name": "r²SCAN on a slab", "program": "dft"}, "notes": ["The cut breaks 3.1 Al–Se (2.39 Å) and 3.1 Zn–S (2.36 Å) bonds per nm², for the two new faces together.", "The slab's two sides differ, so its energy and stress are their means, and any pair of numbers is in the order of the terminations.", "The slab is bare and stoichiometric. A learned potential (PET-OMat) chose its cut.", "The remaining notes are on the crystal's structure and ground state.", "The gap in r²SCAN is typically 20 to 30% too narrow, by our tests."], "caution": "Some of these results are doubtful; see the notes after them.", "structure": {"cell": {"a": 7.628, "b": 10.602, "c": 5.439, "beta": 134.18}, "sites": [["Zn", "2a", 0, 0, 0], ["Al", "2a", 0, 0.4998, 0], ["Al", "2b", 0, 0.7402, 0.5], ["Se", "4c", 0.2345, 0.3641, 0.4903], ["S", "4c", 0.2372, 0.624, 0.9884]], "relaxed_in": "r²SCAN", "starting_structure": "a calculated one from the Materials Project", "slab": {"atoms": 35, "thickness_A": 24.3, "surface_cell": {"a": 5.44, "b": 6.53, "gamma": 66.0}}}, "values": {"mean_surface_energy_J_per_m2": null, "ionisation_energy_eV": null, "electron_affinity_eV": null}, "ground_state": {"method": "r²SCAN", "program": "dft", "energy_above_hull_meV_per_atom": 9, "magnetic_order": "none"}, "notes_on_the_results": {"notes": ["As cut, the slab has an electric field inside, from a polar cut or from charge that passes between its sides, and it wasn't relaxed. Another termination of this face needn't have one. Such a field tilts a slab's levels, and makes its energy depend on its thickness. So its figures are unreliable, and none is given as a value.", "The remaining notes are on the crystal's structure and ground state.", "Learned potentials relaxed some other structures of this formula and put them higher, and DFT didn't calculate them, so one may still be lower."], "on_the_method": {"known_error": "None applies, since it gives no value."}}, "run_times": {"this_property": ["The learned potential PET-OMat, first guess at the structure, which DFT may not use (7 atoms): 10 s on 4 vCPUs (Intel Xeon).", "The learned potential PET-OMat, screening and relaxations of candidate slabs, 5 runs (at most 128 atoms): from 47 s (1 face) to 4.2 min (14 faces) on 16 vCPUs (AMD EPYC), summing to 8.9 min.", "r²SCAN single point, 16 runs: from 13 s (56 atoms, 4 k-points, cell with vacuum) to 2.5 min (42 atoms, 81 k-points, cell with vacuum) on 16 vCPUs, summing to 13 min.", "r²SCAN single point, 6 runs: from 6 s (7 atoms, 80 k-points) to 20 s (14 atoms, 42 k-points) on 4 vCPUs (AMD EPYC), summing to 80 s.", "r²SCAN relaxation in a fixed cell (28 atoms, 6 k-points, cell with vacuum, 5 steps): 38 s on 4 vCPUs (AMD EPYC 9R45).", "r²SCAN single point, 2 runs: 8 s (7 atoms, 72 k-points) and 39 s (28 atoms, 8 k-points, cell with vacuum) on 4 vCPUs (AMD EPYC 9R45).", "r²SCAN relaxation in a fixed cell, 3 runs (6 k-points, cell with vacuum): from 23 s (42 atoms, 6 steps) to 89 s (84 atoms, 7 steps) on 16 vCPUs (AMD EPYC), summing to 2.5 min.", "r²SCAN single point with band energies, 2 runs (cell with vacuum): 49 s (42 atoms, 8 k-points, bands at 18 k-points) and 1.9 min (84 atoms, 6 k-points, bands at 14 k-points) on 16 vCPUs (AMD EPYC).", "r²SCAN single point with band energies, 2 runs (7 atoms, bands at 1 k-point): 6 s (48 k-points) and 7 s (32 k-points) on 4 vCPUs.", "HSE06 single point with band energies (7 atoms, 32 k-points, bands at 1 k-point): 13 s on 16 vCPUs (AMD EPYC).", "HSE06 single point, 2 runs (cell with vacuum): 60 s (28 atoms, 6 k-points) and 94 s (56 atoms, 4 k-points) on 16 vCPUs (AMD EPYC).", "Together these used 8.2 vCPU-hours.", "These runs were for 6 cuts of its faces together."]}}